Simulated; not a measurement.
{"formula": "NaLiHfO3", "space_group": "C2/c", "property": "orbital make-up of the electronic states", "method": {"name": "r²SCAN, with Löwdin's projections of the states", "program": "our DFT code", "known_error": "In our tests on 61 crystals, our DFT code and VASP agreed within 0.05 eV on a centre and 1 point on a share nine times in ten, but another choice of orbitals often changes a share by 10 to 60% of itself, and typically moves a centre by 0.1 eV, or by 0.3 for an early metal's d and 0.7 for a metal's p."}, "notes": ["Our DFT code projects the states on free atoms' orbitals, made orthogonal by Löwdin's method, and our own script averages over energy, so counts and shares are approximate.", "A shell's centre is the mean energy of the middle 80% of its filled states, over all its element's atoms, and its marks are the means around their 10% and 90% points. Its count includes its share of the bonds, so a formally empty shell has one too.", "What a shell has below the lowest energy that is counted, as in the 2s bands of N, O and F, is left out, so its count can be short.", "Energies are from the valence-band top, and states are counted down to −12 eV. A shell may have gaps between its marks, so its centre is a mean and needn't be a level. Weight in a distant band can pull a mark far out, and the centre too.", "The shares of the highest filled and the lowest empty state are means over any states that are degenerate with them. Those within 0.3 eV can differ, since a flatter band nearby can outweigh that state.", "The rest of the states lies in shells that aren't named, such as most elements' outer s, or in no orbital, as between the atoms. Most metals' empty p shells aren't projected on, so their neighbours' counts and shares take in part of that weight.", "These states are calculated without spin–orbit coupling, which would split Hf 5d.", "The remaining notes are on the crystal's structure and ground state.", "The gap in r²SCAN is typically 20 to 30% too narrow, by our tests."], "values": {"filled_shells": {"Hf 5d": {"electrons_per_atom": 1.8, "centre_eV": -2.78, "lower_mark_eV": -3.6, "upper_mark_eV": -1.4}, "O 2p": {"electrons_per_atom": 5.1, "centre_eV": -1.71, "lower_mark_eV": -3.4, "upper_mark_eV": -0.4}}, "shares_within_0.3_eV_of_the_valence_band_top_percent": {"O 2p": 97, "Hf 5d": 1, "the rest": 3}, "shares_within_0.3_eV_of_the_conduction_band_bottom_percent": {"Hf 5d": 86, "O 2p": 8, "the rest": 7}, "shares_of_the_highest_filled_state_percent": {"O 2p": 98, "the rest": 2}, "shares_of_the_lowest_empty_state_percent": {"Hf 5d": 86, "O 2p": 4, "the rest": 10}}, "structure": {"cell": {"a": 5.786, "b": 9.263, "c": 5.565, "beta": 116.14}, "sites": [["Na", "4e", 0, 0.2416, 0.25], ["Li", "4e", 0, 0.9244, 0.25], ["Hf", "4e", 0, 0.5892, 0.25], ["O", "4c", 0.25, 0.25, 0], ["O", "8f", 0.2182, 0.4368, 0.5348]], "relaxed_in": "r²SCAN", "starting_structure": "a calculated one, made by putting other elements into a structure from the Materials Project or the Crystallography Open Database and relaxing it with the learned potential PET-OMat"}, "ground_state": {"method": "r²SCAN", "program": "our DFT code", "energy_above_hull_meV_per_atom": 22, "magnetic_order": "none"}, "run_times": {"this_property": ["Our DFT code, r²SCAN single point with density of states (12 atoms, 180 k-points, 1,584-point k-mesh for the density of states): 21 s on 16 vCPUs (Intel Xeon)."]}}